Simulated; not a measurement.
{"formula": "Fe2Al9", "space_group": "P2_1/c", "property": "surface energy and work function", "of": {"face": "(0 1 0)", "termination": "2 Al, with FeAl at 0.45 Å beneath it as cut"}, "method": {"name": "r²SCAN on a slab", "program": "dft"}, "notes": ["The cut breaks 38.3 Al–Al (2.71 to 3.06 Å) and 11.5 Fe–Al (2.40 to 2.49 Å) bonds per nm², for the two new faces together.", "The slab is bare and stoichiometric. A learned potential (PET-OMat) chose its cut and starting positions, from which r²SCAN relaxed it.", "The remaining notes are on the crystal's structure and ground state.", "r²SCAN puts the magnetic metals Cr, Fe and Co too low in energy beside many of their compounds, so one that has been made can seem unstable, most of all where that element is among its competing phases."], "caution": "Some of these results are doubtful; see the notes after them.", "structure": {"cell": {"a": 6.089, "b": 6.326, "c": 8.601, "beta": 95.08}, "sites": [["Fe", "4e", 0.263, 0.1173, 0.834], ["Al", "2a", 0, 0, 0], ["Al", "4e", 0.0755, 0.6928, 0.2247], ["Al", "4e", 0.2212, 0.1196, 0.5454], ["Al", "4e", 0.3906, 0.6875, 0.4941], ["Al", "4e", 0.4178, 0.0471, 0.2703]], "relaxed_in": "r²SCAN", "starting_structure": "a calculated one from the Materials Project", "slab": {"atoms": 44, "thickness_A": 12.7, "surface_cell": {"a": 6.09, "b": 8.6, "gamma": 84.9}}}, "values": {"surface_energy_J_per_m2": null, "work_function_eV": null}, "ground_state": {"method": "r²SCAN", "program": "dft", "energy_above_hull_meV_per_atom": 35, "magnetic_order": "ferromagnetic", "kind_of_order_is_decided_in_this_method": false}, "notes_on_the_results": {"notes": ["The slab, or the cell that it's set against, may not have kept the crystal's state of spins and orbitals. So its figures are unreliable, and none is given as a value.", "The remaining notes are on the crystal's structure and ground state.", "The magnetic order is undecided, since the lowest states are too close to rank with confidence. DFT often gives a metal weak moments that the real one lacks, so this one's may not be real."], "on_the_method": {"known_error": "None applies, since it gives no value."}}, "run_times": {"this_property": ["The learned potential PET-OMat, first guess at the structure, which DFT may not use (22 atoms): 9 s on 4 vCPUs (AMD EPYC).", "The learned potential PET-OMat, screening and relaxations of candidate slabs, 3 runs (at most 96 atoms): from 70 s (1 face) to 7.2 min (12 faces) on 16 vCPUs, summing to 10 min.", "r²SCAN relaxation in a fixed cell, 2 runs (spin-polarised, cell with vacuum): 34 min (44 atoms, 30 k-points, 7 steps) and 49 min (66 atoms, 20 k-points, 8 steps) on 16 vCPUs (AMD EPYC).", "r²SCAN relaxation in a fixed cell (44 atoms, 36 k-points, spin-polarised, cell with vacuum, 4 steps): 33 min on 32 vCPUs (AMD EPYC).", "r²SCAN single point, 6 runs (spin-polarised): from 77 s (22 atoms, 693 k-points) to 21 min (66 atoms, 42 k-points, cell with vacuum) on 16 vCPUs (AMD EPYC), summing to 52 min.", "r²SCAN relaxation in a fixed cell, with its SCF unconverged, 2 runs (spin-polarised, cell with vacuum): 8.6 min (44 atoms, 36 k-points) and 74 min (88 atoms, 18 k-points) on 16 vCPUs (AMD EPYC).", "r²SCAN relaxation in a fixed cell, unfinished (88 atoms, 18 k-points, spin-polarised, cell with vacuum): 5.0 h on 32 vCPUs (AMD EPYC).", "Together these used 238 vCPU-hours.", "These runs were for 4 cuts of its faces together."]}}